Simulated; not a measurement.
{"formula": "ScCuAu2", "space_group": "Pmmn", "property": "electric field gradients and quadrupole couplings", "method": {"name": "r²SCAN", "program": "dft", "known_error": "These runs use's own PAW data, which differ from the ground state's."}, "notes": ["The gradients are for atoms at rest. Vzz is the tensor's principal value of largest size. A coupling is the size of eQVzz/h, for the isotope's tabulated quadrupole moment Q (Stone, IAEA, INDC(NDS)-0833, 2021).", "Spin–orbit coupling is left out, which can move the gradients at and beside Au. In our tests it moved some heavy elements' by next to nothing, and Bi's in Bi₂Se₃ by over half."], "caution": "Some of these results are doubtful; see the notes after them.", "structure": {"origin_choice": 2, "cell": {"a": 4.693, "b": 5.869, "c": 4.837}, "sites": [["Sc", "2a", 0.25, 0.25, 0.1635], ["Cu", "2b", 0.25, 0.75, 0.1825], ["Au", "4e", 0.25, 0.503, 0.6795]], "relaxed_in": "r²SCAN", "starting_structure": "a calculated one from the Open Quantum Materials Database"}, "values": {"sites": {"Sc": {"Vzz_1e21_V_per_m2": -0.4, "asymmetry": 0.85, "isotope": "45Sc", "quadrupole_coupling_size_MHz": 2.13, "highest_NQR_line_MHz": 0.421}, "Cu": {"Vzz_1e21_V_per_m2": 1.6, "asymmetry": 0.68, "isotope": "63Cu", "quadrupole_coupling_size_MHz": 8.54, "highest_NQR_line_MHz": 4.58}, "Au": {"Vzz_1e21_V_per_m2": 4.38, "asymmetry": 0.08, "Vzz_axis": "at 15° to its shortest bond (to Sc)", "isotope": "197Au", "quadrupole_coupling_size_MHz": 57.9, "highest_NQR_line_MHz": 29.0}}}, "ground_state": {"method": "r²SCAN", "program": "dft", "energy_above_hull_meV_per_atom": 99, "magnetic_order": "none"}, "notes_on_the_results": {"notes": ["Among the atoms of Au, Vzz lies along 2 different directions.", "By Löwdin's projections in the DFT code, Au's d orbitals hold 9.65 electrons, and dxy + dx²−y² − (dxz + dyz)/2 − dz² is 0.00, with z along the axis of Vzz. These counts move charge from anions to cations, so they compare only between sites with like neighbours, and to about 0.03 electron. A positive imbalance makes Vzz more positive, but uneven p orbitals, which aren't counted, often outweigh it.", "The gradient at Au is less sure than the known error says. Those of linear gold(I) were 11 to 38% too small, and those of square-planar gold(III) up to 1.9 mm/s off, most of all where the measured one is near zero.", "At Sc and Cu, a coarser mesh of k-points may change the gradient by up to a quarter, or by 0.04 × 10²¹ V/m² where it is small.", "Where the asymmetry is near 1, Vzz's sign and axis say little."]}, "run_times": {"this_property": ["r²SCAN single point with electric field gradients (8 atoms, 2,880 k-points): 80 s on 4 vCPUs (Intel Xeon).", "r²SCAN single point with electric field gradients on a coarser k-mesh as a check (8 atoms, 1,386 k-points): 1.9 min on 4 vCPUs (Intel Xeon).", "r²SCAN single point (8 atoms, 672 k-points): 46 s on 4 vCPUs (Intel Xeon).", "Together these used 16 vCPU-minutes."]}}